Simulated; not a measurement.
{"formula": "AgFe3(CO3)4", "space_group": "R32", "property": "magnetic moments under pressure", "method": {"name": "r²SCAN+U (U = 2.5 eV on Fe), from cells of slightly less and more volume with the shape and atoms relaxed, at 0 K", "program": "dft", "known_error": "In our tests of r²SCAN on three strongly magnetic metals, the net moment's fall with pressure was within 12% of the measured one in two of them, but three times too small in YFe₂, and in 29 crystals whose d ln m/d ln V was 1 or more, another meta-GGA found no magnetic order in half, and typically differed by a factor of two in the rest."}, "notes": ["The remaining notes are on the crystal's structure and ground state.", "r²SCAN+U can choose the wrong magnetic order, or give one to a crystal that really has none."], "caution": "Some of these results are doubtful; see the notes after them.", "structure": {"cell": {"a": 9.571, "c": 7.894}, "sites": [["Ag", "3a", 0, 0, 0], ["Fe", "9d", 0.5423, 0, 0], ["C", "3b", 0, 0, 0.5], ["C", "9e", 0.4565, 0, 0.5], ["O", "9e", 0.5925, 0, 0.5], ["O", "9e", 0.8659, 0, 0.5], ["O", "18f", 0.0071, 0.2075, 0.1913]], "relaxed_in": "r²SCAN+U (U = 2.5 eV on Fe)", "starting_structure": "a calculated one from the Alexandria database"}, "values": {"log_moment_slope_with_log_volume": null, "hydrostatic_bulk_modulus_GPa": null}, "ground_state": {"method": "r²SCAN+U", "program": "dft", "energy_above_hull_meV_per_atom": 28, "magnetic_order": "antiferromagnetic"}, "notes_on_the_results": {"notes": ["Under pressure the cell has a strain that costs next to nothing, so no slope is given.", "Its elastic constants didn't settle whether the structure is mechanically stable, and these results are for it with its symmetry kept.", "The remaining notes are on the crystal's structure and ground state.", "The ground state's Fermi level lies about 0.2 eV above a gap of about 0.6 eV, with 4 electrons between them for every 40 atoms, and less than 0.1 eV below a gap of about 2.1 eV, with 2 holes between them for every 40 atoms. A functional without exact exchange, or a high symmetry, can spread out a carrier that the real crystal traps.", "The crystal comes out as a metal with its U, which suits insulators: a U favours moments, and an order of charges or orbitals that would open a gap can be missed."]}, "run_times": {"this_property": ["r²SCAN+U relaxation in a fixed cell, 5 runs (40 atoms, 210 k-points, spin-polarised): from 26 min to 33 min (both of those: 16 steps) on 16 vCPUs (AMD EPYC), summing to 2.5 h."]}}